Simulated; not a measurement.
{"formula": "TlBiTe2", "space_group": "R-3m", "property": "relaxed structure and ground state", "method": {"name": "r²SCAN", "program": "dft", "spin_orbit_shift_from": {"band gap": "r²SCAN+SOC", "formation energy": "r²SCAN+SOC"}, "in_general": "The crystal is relaxed with density functional theory in a plane-wave PAW code, using r²SCAN, a meta-GGA functional, with spin. DFT starts from a learned potential's guess (PET-MAD or PET-OMat) where that lies near the starting structure, and from the starting structure too where the guess goes far. A few collinear magnetic orders are tried wherever a moment survives, and the relaxation keeps the starting symmetry unless such an order lowers it. All this is at 0 K, for perfectly ordered crystals, without zero-point energy, spin–orbit coupling, a Hubbard U or long-range dispersion forces."}, "structure": {"cell": {"a": 4.554, "c": 23.84}, "sites": [["Tl", "3a", 0, 0, 0], ["Bi", "3b", 0, 0, 0.5], ["Te", "6c", 0, 0, 0.2408]], "relaxed_in": "r²SCAN", "starting_structure": "a calculated one from the Materials Project", "before_relaxation": {"space_group": "R-3m", "cell": {"a": 4.553, "c": 23.891}, "sites": [["Tl", "3a", 0, 0, 0], ["Bi", "3b", 0, 0, 0.5], ["Te", "6c", 0, 0, 0.2407]]}}, "values": {"volume_Å3_per_atom": 35.68, "density_g_per_cm3": 7.78, "formation_energy_eV_per_atom": -0.357, "cohesive_energy_eV_per_atom": 2.58, "band_gap_eV": 0.66, "least_direct_gap_eV": 0.66, "formation_energy_with_spin_orbit_eV_per_atom": -0.268, "band_gap_with_spin_orbit_eV": 0.0, "magnetic_order": "none"}, "measured": ["Measured at an unlisted temperature: a = 4.527 Å and c = 23.118 Å (Hockings and White, Acta Crystallographica 14, 328, 1961; COD 2310403). The relaxed volume is 4.4% larger. Only the cell is compared, since that entry's coordinates are uncertain."], "notes_on_the_results": {"notes": ["Relaxed TlBiTe₂: space group R-3m, 4 atoms in the primitive cell, 35.68 Å³ per atom, 7.78 g/cm³", "Neighbours: Tl has 6 Te at 3.43 Å [TlTe₆ octahedron, angles 83 to 97°]. Bi has 6 Te at 3.17 Å [BiTe₆ octahedron]. Te has 3 Bi at 3.17 Å and 3 Tl at 3.43 Å.", "Formation energy: −0.357 eV per atom, from hcp Tl (space group P6_3/mmc), rhombohedral Bi (space group R-3m) and trigonal Te (space group P3_121).", "Magnetism: no moments survive from a start with parallel spins.", "Band gap (r²SCAN): 0.66 eV, direct, at Γ.", "Band gap in r²SCAN, with spin–orbit coupling: none, or at most 0.05 eV. Without it the gap is 0.66 eV.", "In r²SCAN the coupling raises the formation energy by 0.089 eV per atom, to −0.268."]}, "run_times": {"this_calculation": ["r²SCAN single point, 2 runs (4 atoms): 4 s (108 k-points) and 9 s (64 k-points, spin-polarised) on 4 vCPUs (AMD EPYC).", "r²SCAN relaxation, 2 runs (4 atoms): 13 s (256 k-points, 3 steps) and 19 s (196 k-points, 6 steps) on 4 vCPUs (AMD EPYC).", "r²SCAN single point with band energies, 3 runs (4 atoms, 196 k-points): from 7 s (bands at 11 k-points) to 17 s (bands at 98 k-points) on 4 vCPUs (AMD EPYC), summing to 33 s.", "r²SCAN+SOC single point with band energies (4 atoms, 108 k-points, bands at 8 k-points): 8 s on 4 vCPUs (AMD EPYC).", "Together these used 5.7 vCPU-minutes."]}}